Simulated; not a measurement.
{"formula": "Zr6Fe2Cu", "space_group": "Immm", "property": "magnetic ground state among collinear orders", "method": {"name": "r²SCAN", "program": "dft", "known_error": "On metals of V to Ni other than oxides and halides in our tests, it told rightly whether a magnet has a net moment or is an antiferromagnet in 82 of 96, made strong magnets' net moments 14% too large on average, and gave moments to 13 of 22 that have no magnetic order. Its competing phases and elements may have used any of our builds. Put on one zero, their energies agreed within 0.13 meV per atom in nine of ten, but about one magnetic run in fifty ended in another state."}, "notes": ["The moments are spins alone, and a site's is that within a sphere whose radius is about 0.4 of its atom's shortest bond.", "A label such as Zr1 counts that element's sites, in the structure's order.", "r²SCAN puts the magnetic metals Cr, Fe and Co too low in energy beside many of their compounds, so one that has been made can seem unstable, most of all where that element is among its competing phases.", "Plain r²SCAN's moments in the antiferromagnetic metals that we tested were about right where the measured ones are large, but 1 to 2 μB too high where those are about 2 μB or less. Plain r²SCAN also gives moments, small or large, to many metals that have no magnetic order."], "caution": "Some of these results are doubtful; see the notes after them.", "structure": {"cell": {"a": 8.683, "b": 8.676, "c": 9.212}, "sites": [["Zr", "8l", 0, 0.3061, 0.2431], ["Zr", "8m", 0.1899, 0, 0.178], ["Zr", "8n", 0.2727, 0.3144, 0], ["Fe", "4g", 0, 0.1673, 0], ["Fe", "4i", 0, 0, 0.3862], ["Cu", "2b", 0, 0.5, 0.5], ["Cu", "2d", 0.5, 0, 0.5]], "relaxed_in": "r²SCAN", "starting_structure": "a calculated one from the Alexandria database"}, "values": {"magnetic_order": "antiferromagnetic", "kind_of_order_is_decided_in_this_method": false, "net_moment_μB_per_formula_unit": 0.0, "site_moments_μB": {"Zr1": [0.06, -0.06, 0.02, -0.02], "Zr2": [0.08, -0.08], "Fe1": [0.85, -0.85], "Fe2": [0.89, -0.89]}, "list_of_orders": [{"order": "the ground state's order (spins opposed in none of the Fe2–Fe2 pairs at 2.09 Å, all of the Fe1–Fe1 pairs at 2.90 Å, all of the Fe1–Fe2 pairs at 5.31 Å and half of the Fe1–Fe1 pairs at 6.49 Å)", "energy_meV_per_magnetic_atom": -2.9}, {"order": "spins opposed in none of the Fe2–Fe2 pairs at 2.09 Å, all of the Fe1–Fe1 pairs at 2.90 Å, half of the Fe1–Fe2 pairs at 5.31 Å and half of the Fe1–Fe1 pairs at 6.49 Å", "energy_meV_per_magnetic_atom": -2.5}, {"order": "spins opposed in none of the Fe2–Fe2 pairs at 2.09 Å, none of the Fe1–Fe1 pairs at 2.90 Å, all of the Fe1–Fe2 pairs at 5.31 Å and all of the Fe1–Fe1 pairs at 6.49 Å (0.3 to 0.9 μB on Fe)", "energy_meV_per_magnetic_atom": -2.1}, {"order": "spins opposed in all of the Fe2–Fe2 pairs at 2.09 Å, all of the Fe1–Fe1 pairs at 2.90 Å, half of the Fe1–Fe2 pairs at 5.31 Å and all of the Fe1–Fe1 pairs at 6.49 Å (0.7 μB on Fe)", "energy_meV_per_magnetic_atom": -0.4}, {"order": "parallel spins on Fe2 (0.2 to 0.8 μB on Fe)", "energy_meV_per_magnetic_atom": 0}]}, "ground_state": {"method": "r²SCAN", "program": "dft", "energy_above_hull_meV_per_atom": 140}, "notes_on_the_results": {"notes": ["By their coarse meshes of k-points, the list's energies can be several meV off.", "The magnetic order is undecided, since the lowest states are too close to rank with confidence. The values are for one of them. Spins are parallel out to 2.10 Å, and opposed in all of the Fe1–Fe1 pairs at 2.90 Å and in half of the Fe1–Fe2 pairs at 3.84 Å. DFT often gives a metal weak moments that the real one lacks, so this one's may not be real.", "This is the lowest state found from 24 collinear starts. The list's distances and energies, per Fe, are from rougher runs with fewer k-points, on the structure relaxed from parallel spins. With the two compared states relaxed and with the full k-points, this state lies 3.4 meV per Fe below the state whose large Fe spins are parallel. The list leaves out further states, from −1.4 up."]}}